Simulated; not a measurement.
{"material": "amorphous Hf₃₇La₃₇Ti₂₆ oxide", "family": "amorphous high-κ oxides", "design": {"base": "Hf", "second": "Ti", "second_percent": 26, "third": "La", "third_percent": 37, "fourth": null, "fourth_percent": 0, "nitrogen": 0}, "nominal_atomic_percent": {"Hf": 13.14, "La": 13.14, "O": 64.48, "Ti": 9.24}, "method": "One cell of this glass, which learned potentials quenched from the melt and DFT then relaxed. One cell's values scatter about the glass's. Springs kept the hot anions from pairing. So fast a quench leaves more disorder than a real glass has, and the composition may really crystallise or unmix. VASP then calculated the cells in r²SCAN+rVV10 at one k-point, without spin. A cell counts as relaxed if no force is over 0.15 eV/Å. A learned potential proposes how the ions follow a strain or a field, and directions in which it slides are pinned. That can leave one cell's modulus a fifth too high. The moduli are Voigt's averages, an upper bound. Neighbours are counted within 1.32 times the cation's usual distance to its three nearest anions, and their means are over the cations. The mean bond length averages each kind of bond's median. The formation energy is from the elements' crystals and molecules, whose runs had their own cutoff and k-meshes, with no correction. The electrons' responses are plain r²SCAN's. The spectrum is of independent electrons on a finer mesh, with the empty bands raised by HSE06's shift. Tauc's line is fitted where α is 30,000 to 200,000 per cm, and no gap is given where it ends well below the cells' lowest transitions. The index is at 633 nm, from ε∞ in a finite field, with that spectrum's dispersion.", "check_against_measurements": {"summary": "Against measurements on dense films and bulk glasses of oxides and oxynitrides, this method's mean error, and its root-mean-square error in a change, were: density 1% low and 5% (45 cases); Young's modulus 18% low and 21% (29 cases); index 1% high and 3% (34 cases); dielectric constant κ 3% low and 37% (76 cases); Tauc gap 13% low and 23% (31 cases, and 1 with no value). Over amorphous materials of all sorts, they were 1% high and 2% for 50 bond lengths, and 1% high and 13% for 53 coordination numbers. No formation energy or thermal conductivity was compared.", "properties": {"density": {"bar": "met", "least_change_taken_as_resolved": "12%"}, "Young's modulus": {"bar": "missed, with an error in a change of 21% (23% among films), against a bar of 11% and 64% for predicting no change", "least_change_taken_as_resolved": "26%"}, "refractive index": {"bar": "missed, with an error in a change of 4.1% among films, against a bar of 3.5% and 19% for predicting no change", "least_change_taken_as_resolved": "7%"}, "dielectric constant κ": {"bar": "missed, with an error in a change of 37% (45% among films), against a bar of 15% and 90% for predicting no change", "least_change_taken_as_resolved": "57%"}, "Tauc gap": {"bar": "missed, with an error in a change of 23%, against a bar of 9% and 39% for predicting no change", "least_change_taken_as_resolved": "26%"}, "mean bond length": {"bar": "missed, with an error in a change of 2.7% among films, against a bar of 2% and 22% for predicting no change", "least_change_taken_as_resolved": "4%"}, "mean coordination number": {"bar": "missed, with an error in a change of 13% (15% among films), against a bar of 10% and 69% for predicting no change", "least_change_taken_as_resolved": "17%"}}}, "known_limit": "In the comparison with measurements, five of nine films with much La or Zr had a calculated κ of 1.6 to 1.8 times the measured one, though two of LaLuO₃ had a third too little. So a rise in κ that comes from adding either may not be real.", "atoms_in_the_cell": {"Hf": 13, "La": 12, "O": 62, "Ti": 9}, "density_g_per_cm3": 6.94, "youngs_modulus_gpa": 115.145, "mean_coordination": 6.5, "mean_bond_length_angstrom": 2.255, "formation_energy_ev_per_atom": -3.671, "bulk_modulus_gpa": 102.593, "shear_modulus_gpa": 43.85, "failures": [], "structure_from_the_learned_potential": {"cubic_cell_side_angstrom": 10.908, "positions_angstrom": {"Hf": [[9.719, 6.034, 3.053], [2.768, 6.139, 2.095], [6.137, 7.025, 3.175], [8.61, 5.768, 0.052], [7.604, 3.603, 2.478], [1.123, 6.95, 5.369], [2.16, 9.691, 7.629], [0.968, 0.57, 10.08], [7.485, 1.014, 4.683], [5.275, 5.002, 0.344], [3.578, 1.568, 6.264], [4.723, 3.759, 4.215], [3.923, 1.823, 9.627]], "La": [[10.907, 0.797, 3.97], [0.68, 3.771, 0.559], [8.543, 7.39, 6.274], [10.059, 8.521, 9.647], [0.801, 8.829, 2.198], [9.095, 0.34, 7.515], [4.531, 6.933, 6.363], [5.181, 1.239, 1.932], [6.735, 3.656, 8.082], [4.152, 9.239, 10.904], [8.004, 9.368, 1.751], [3.802, 9.666, 3.976]], "O": [[10.608, 7.547, 4.119], [1.723, 0.647, 6.535], [0.779, 2.788, 2.855], [4.716, 6.182, 1.959], [5.722, 9.02, 8.678], [8.719, 10.565, 10.437], [5.443, 3.624, 1.901], [2.534, 7.464, 3.578], [5.047, 3.441, 9.904], [2.839, 0.008, 9.155], [6.888, 5.286, 9.891], [2.745, 2.603, 7.967], [9.374, 4.447, 1.597], [3.038, 5.066, 0.201], [3.066, 4.294, 3.176], [5.103, 0.562, 10.615], [0.729, 9.81, 0.099], [2.566, 5.534, 5.627], [8.734, 8.988, 7.721], [2.759, 8.199, 8.909], [5.533, 8.138, 4.78], [10.808, 6.871, 6.951], [2.052, 2.955, 5.471], [6.687, 10.896, 3.203], [8.095, 7.415, 3.415], [8.313, 4.852, 4.107], [0.04, 1.677, 8.577], [10.369, 2.348, 5.986], [0.883, 4.233, 7.562], [7.117, 5.501, 1.539], [5.086, 1.429, 7.858], [6.557, 6.578, 7.519], [10.804, 4.922, 4.714], [8.992, 4.741, 6.977], [6.78, 10.823, 6.409], [2.36, 8.316, 6.15], [0.846, 5.465, 2.422], [7.744, 2.559, 6.197], [2.431, 7.539, 0.63], [3.36, 5.546, 8.254], [5.76, 8.584, 1.985], [4.912, 6.882, 10.16], [10.46, 1.697, 0.244], [7.647, 7.782, 10.588], [7.6, 2.018, 1.173], [5.497, 5.525, 4.546], [1.591, 10.13, 3.876], [4.039, 10.349, 6.577], [0.837, 6.188, 9.574], [9.071, 6.54, 8.948], [8.039, 2.001, 9.092], [6.388, 2.685, 3.911], [9.751, 7.108, 1.186], [3.568, 10.404, 1.851], [9.925, 10.229, 2.486], [9.817, 4.382, 9.874], [0.364, 10.065, 8.377], [4.147, 1.496, 4.381], [9.103, 10.895, 5.244], [8.855, 2.354, 3.788], [2.273, 1.999, 10.8], [4.472, 3.6, 6.277]], "Ti": [[10.297, 5.323, 8.319], [6.473, 7.277, 9.276], [5.551, 10.531, 7.613], [9.056, 3.641, 5.4], [0.848, 2.314, 7.132], [2.557, 6.552, 9.831], [1.366, 3.983, 3.975], [2.721, 4.371, 7.1], [8.679, 1.428, 10.704]]}}, "structure_relaxed_by_dft": {"cubic_cell_side_angstrom": 10.899, "positions_angstrom": {"Hf": [[9.714, 6.02, 3.051], [2.764, 6.123, 2.09], [6.127, 7.017, 3.182], [8.605, 5.758, 0.055], [7.601, 3.597, 2.489], [1.134, 6.963, 5.355], [2.154, 9.696, 7.62], [0.962, 0.573, 10.063], [7.467, 1.011, 4.683], [5.265, 4.999, 0.352], [3.587, 1.572, 6.257], [4.727, 3.756, 4.199], [3.924, 1.815, 9.615]], "La": [[10.884, 0.785, 3.97], [0.686, 3.766, 0.567], [8.547, 7.358, 6.253], [10.03, 8.511, 9.635], [0.798, 8.811, 2.185], [9.068, 0.357, 7.521], [4.524, 6.944, 6.373], [5.169, 1.246, 1.919], [6.72, 3.689, 8.057], [4.151, 9.218, 0.003], [7.985, 9.364, 1.739], [3.786, 9.658, 3.993]], "O": [[10.583, 7.534, 4.123], [1.734, 0.654, 6.532], [0.795, 2.765, 2.851], [4.709, 6.175, 1.973], [5.712, 8.986, 8.65], [8.707, 10.573, 10.393], [5.417, 3.633, 1.953], [2.516, 7.449, 3.576], [5.044, 3.427, 9.935], [2.84, 0.008, 9.142], [6.884, 5.276, 9.892], [2.748, 2.596, 7.964], [9.359, 4.446, 1.603], [3.03, 5.057, 0.214], [3.057, 4.314, 3.195], [5.107, 0.54, 10.589], [0.726, 9.801, 0.092], [2.563, 5.548, 5.656], [8.703, 8.982, 7.701], [2.768, 8.192, 8.885], [5.535, 8.138, 4.782], [10.804, 6.87, 6.943], [2.065, 2.967, 5.47], [6.679, 10.894, 3.185], [8.084, 7.398, 3.396], [8.31, 4.85, 4.11], [0.036, 1.67, 8.558], [10.372, 2.352, 5.968], [0.892, 4.226, 7.56], [7.104, 5.481, 1.534], [5.082, 1.435, 7.857], [6.546, 6.52, 7.508], [10.795, 4.919, 4.703], [8.999, 4.74, 6.97], [6.745, 10.836, 6.394], [2.369, 8.329, 6.135], [0.843, 5.449, 2.416], [7.74, 2.556, 6.197], [2.427, 7.531, 0.625], [3.386, 5.534, 8.267], [5.766, 8.564, 1.965], [4.906, 6.864, 10.16], [10.447, 1.701, 0.226], [7.637, 7.769, 10.574], [7.585, 2.029, 1.167], [5.498, 5.52, 4.556], [1.572, 10.105, 3.876], [4.037, 10.342, 6.576], [0.848, 6.189, 9.538], [9.056, 6.524, 8.942], [8.028, 2.029, 9.077], [6.391, 2.674, 3.917], [9.752, 7.107, 1.171], [3.558, 10.391, 1.849], [9.91, 10.219, 2.478], [9.834, 4.387, 9.873], [0.353, 10.058, 8.36], [4.149, 1.5, 4.371], [9.083, 10.892, 5.254], [8.846, 2.354, 3.788], [2.275, 1.994, 10.793], [4.477, 3.595, 6.279]], "Ti": [[10.31, 5.325, 8.311], [6.469, 7.251, 9.263], [5.542, 10.523, 7.621], [9.059, 3.631, 5.404], [0.857, 2.324, 7.13], [2.565, 6.556, 9.815], [1.362, 3.969, 3.973], [2.744, 4.369, 7.101], [8.663, 1.446, 10.686]]}}, "run_times": ["melt and quench on the learned potential PET-MAD-S 1.6 (with VASP's single points, to correct its pressure), 6 runs (96 to 101 atoms): 7,061 to 16,540 s each on 4 vCPUs (AMD EPYC).", "r²SCAN+rVV10 relaxation in VASP, 6 runs (96 to 101 atoms): 492 to 1,978 s each on 16 vCPUs (AMD EPYC, Intel Xeon).", "r²SCAN response to a field in VASP, 4 runs (96 to 101 atoms): 2,241 to 3,707 s each on 16 vCPUs (AMD EPYC).", "r²SCAN+rVV10 force constants in VASP, 4 runs (96 to 101 atoms): 1,373 to 2,384 s each on 16 vCPUs (AMD EPYC, Intel Xeon).", "r²SCAN+rVV10 elastic constants in VASP, 6 runs (96 to 101 atoms): 1,889 to 9,159 s each on 16 vCPUs (AMD EPYC).", "HSE06 levels in VASP, 4 runs (96 to 101 atoms): 380 to 582 s each on 16 vCPUs (AMD EPYC).", "r²SCAN optical spectrum in VASP, 4 runs (96 to 101 atoms): 851 to 1,407 s each on 16 vCPUs (AMD EPYC, Intel Xeon)."]}